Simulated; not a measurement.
{"film": "amorphous Ta₂O₅", "guest": "Y", "charge": "+3", "method": "Plane-wave PAW DFT in our DFT code, at Γ, in fixed periodic cells with one added atom of the guest. Many starts were proposed by a learned potential, and r²SCAN found every structure here, with a cutoff of 330 eV, coarse grids and a held total spin. Energies are single points at those structures, with a free spin and the program's search for lower electronic states, in r²SCAN, r²SCAN+rVV10 and PBEsol at 570 eV, and in HSE06 and DD-PBE0 at 510 eV. (The cutoffs are smooth, and the program's warnings quote their upper ends, 10% higher.) Another method may prefer another site, spin or path than r²SCAN's. DD-PBE0 is PBE0 with 1/ε∞ of exact exchange, here 0.23. A full shell with a wide gap was tested for a magnetic state only in r²SCAN. There is no spin–orbit coupling, and no thermal or zero-point term. A cell's highest filled and lowest empty Kohn–Sham levels are given where they lie at the guest, shifted for its images, which can put them outside the gap.", "cells": "The film is modelled by 6 periodic cells, with no surface, which were chosen from 8 for a low energy and a wide gap. First the learned potential PET-MAD-S 1.6 quenched them from the melt at a median rate of about 70 K/ps, with springs to keep hot anions from pairing. r²SCAN, in an earlier build of our DFT code, then aged each by keeping whichever of over 100 local disturbances lowered it, and r²SCAN+rVV10 relaxed it to zero stress. This record uses 3 of them.", "check_against_measurements": "This film and charge haven't been checked. In the method's main check, which it missed, singly charged ions' barriers in SiO₂ and As₂Se₃ were about a quarter too low. Six looser comparisons were from 56% too low to 31% too high, and four disputed or doubtful measurements were missed by factors of 2 to 9.", "known_errors": "Cells' barriers scatter by a median 21% of their mean. A missed chain leaves a barrier too high, and a missed site too low. Searched twice as hard from another seed, 11 barriers under 2.8 eV moved by a mean of 7% (37% at worst). Higher ones are usually too high: 11 moved by a mean of 12% (39% at worst), mostly downwards. The RPA, at r²SCAN's structures, differed from 113 full shells' barriers by a mean of 4%, and VASP's r²SCAN from 14 barriers by 1%. In cells four times as large, 9 barriers at charge +1 moved by a mean of 1.4%, and 3 other saddles weren't found again. Real films have rarer and deeper traps, and other defects, than a few small cells do.", "film_alone": {"atoms_in_a_cell": {"O": 75, "Ta": 30}, "density_g_per_cm3": 7.82, "r²SCAN_permittivity_at_Γ_as_a_median_of_three_cells": {"static": 22.33, "optical": 4.35}, "gap_at_Γ_eV": {"r²SCAN": 3.74, "r²SCAN+rVV10": 3.73, "PBEsol": 3.27, "HSE06": 4.81, "DD-PBE0": 5.39}}, "definitions": "A cell's barrier is the highest top on the lowest chain of hops found that takes the guest from its lowest site to a site at least 10 Å away, and counts from the lowest site. The search, in r²SCAN, pulled the guest from the low sites in many directions, ran elastic bands between some of them, converged the saddles that mattered, and relaxed to both sides of each. The other methods were run only at the first site and r²SCAN's one or two highest tops, so they can miss their own highest. It's that atom's own barrier, with no field and no other defect. The charge is the whole cell's, and the barrier has no correction for its images. The film's strain energy is that of its atoms as they stand, with the guest taken away, over the untouched film. Its lasting change compares the last site with the first, each emptied and relaxed. Two of the film's atoms count as bonded up to 0.33 Å over their covalent radii's sum, unless both are Si, Ge, B or P and they share two or more N, O or C neighbours. A bond is listed as broken or made only if their distance also changes by over 0.5 Å, and a metal's contacts with metals, Si or Ge aren't listed.", "this_charge's_mean_energy_over_the_stablest_at_mid-gap_eV": {"r²SCAN": 0.0, "HSE06": 0.0}, "mean_barrier_eV": {"r²SCAN": 2.98, "r²SCAN+rVV10": 2.99, "PBEsol": 2.7, "HSE06": 2.99, "DD-PBE0": 2.98}, "methods_spread_percent_of_r²SCAN's": 10, "methods_agree_on_the_cells'_order": true, "rates": {"about": "log₁₀ of the rate a second of such a move, from each method's mean barrier, with an assumed prefactor of 10¹³ a second, no field, and the film and the charge unchanged. An error of 0.2 eV is 1.5 powers of ten at 400 °C.", "100 °C": {"r²SCAN": -27.2, "r²SCAN+rVV10": -27.4, "PBEsol": -23.5, "HSE06": -27.4, "DD-PBE0": -27.2, "r²SCAN's_slowest_and_fastest_cells": [-36.6, -20.7]}, "400 °C": {"r²SCAN": -9.3, "r²SCAN+rVV10": -9.4, "PBEsol": -7.2, "HSE06": -9.4, "DD-PBE0": -9.3, "r²SCAN's_slowest_and_fastest_cells": [-14.5, -5.7]}}, "by_cell": {"cell 1": {"search": "6 paths that a learned potential proposed, 221 pulls and 20 bands met 56 sites and 17 converged saddles, in 7,473 force calls, of which the last 4,035 gained little or nothing.", "barrier_eV": {"r²SCAN": 2.78, "r²SCAN+rVV10": 2.78, "PBEsol": 2.46, "HSE06": 2.74, "DD-PBE0": 2.74}, "r²SCAN": {"lowest_site": {"film's_bonds_changed": "none", "neighbours_Å": "O 2.25, O 2.32, O 2.32, O 2.39, O 2.43, O 2.52, O 2.65, O 2.68", "guest's_Bader_charge_e": 2.32, "cell's_moment_μB": 0, "film's_strain_energy_eV": 3.16, "atoms_within_3.6_Å_of_the_guest_xyz": "O 1.82 0.61 -1.17; O 0.92 -1.91 -0.94; O 0.58 1.78 1.37; O -1.05 2.06 -0.59; O -2.39 0.02 -0.47; O 2.07 -1.00 1.02; O -0.36 0.48 -2.58; O -1.46 -2.24 0.24; Ta -2.05 1.29 -2.16; Ta 2.79 -1.27 -1.10; Ta -1.22 3.10 1.06; Ta -0.46 -3.26 -1.29; Ta 1.51 1.38 -2.90"}, "highest_top": {"distance_from_the_lowest_site_Å": 1.7, "film's_bonds_changed_since_then": {"made": {"Ta–O": 2}}, "neighbours_Å": "O 2.08, O 2.15, O 2.16, O 2.30, O 2.32, O 2.92", "guest's_Bader_charge_e": 2.25, "cell's_moment_μB": 0, "film's_strain_energy_eV": 4.92, "atoms_within_3.6_Å_of_the_guest_xyz": "O 1.53 -1.04 -0.94; O -0.20 0.58 2.06; O -2.04 0.70 0.01; O 0.50 1.29 -1.83; O -1.02 -0.81 -1.92; O -0.53 2.85 0.31; Ta 1.11 -0.46 -2.77; O 2.81 0.23 1.57; O 1.54 -2.59 1.21; Ta -2.20 1.75 1.63; Ta 1.47 0.94 2.76; Ta -2.82 -0.28 -1.67; Ta -0.14 3.18 -1.51"}, "hops": [{"top_eV": 2.78, "neighbours_at_the_top_Å": "O 2.08, O 2.15, O 2.16, O 2.30, O 2.32, O 2.92", "next_site_eV": 0.43, "neighbours_there_Å": "O 2.26, O 2.29, O 2.33, O 2.45, O 2.47, O 2.48, O 2.49", "guest_moves_Å": 4.4, "film's_largest_move_Å": 0.7, "lesser_sites_passed": 1}, {"top_eV": 0.76, "neighbours_at_the_top_Å": "O 2.17, O 2.21, O 2.33, O 2.34, O 2.71, O 2.85, O 3.07", "next_site_eV": 0.41, "neighbours_there_Å": "O 2.23, O 2.23, O 2.25, O 2.25, O 2.43, O 2.56", "guest_moves_Å": 1.4, "film's_largest_move_Å": 0.7, "lesser_sites_passed": 1}, {"top_eV": 1.12, "neighbours_at_the_top_Å": "O 2.21, O 2.22, O 2.25, O 2.31, O 2.43, O 2.63, O 2.72", "next_site_eV": 0.63, "neighbours_there_Å": "O 2.22, O 2.26, O 2.27, O 2.29, O 2.35, O 2.55, O 2.90", "guest_moves_Å": 0.5, "film's_largest_move_Å": 1.1}, {"top_eV": 2.05, "neighbours_at_the_top_Å": "O 2.11, O 2.19, O 2.19, O 2.43, O 2.53, O 2.69", "next_site_eV": 1.69, "neighbours_there_Å": "O 2.11, O 2.17, O 2.28, O 2.45, O 2.57, O 2.75, O 3.02", "guest_moves_Å": 3.9, "film's_largest_move_Å": 0.5, "lesser_sites_passed": 1}, {"top_eV": 2.13, "neighbours_at_the_top_Å": "O 2.12, O 2.26, O 2.30, O 2.41, O 2.57, O 2.73, O 2.96", "next_site_eV": 0.9, "neighbours_there_Å": "O 2.17, O 2.34, O 2.39, O 2.41, O 2.52, O 2.54, O 2.66, O 2.96, O 3.07", "guest_moves_Å": 0.6, "film's_largest_move_Å": 1.2}, {"top_eV": 2.35, "neighbours_at_the_top_Å": "O 2.10, O 2.16, O 2.25, O 2.32, O 2.38, O 2.89", "next_site_eV": 2.0, "neighbours_there_Å": "O 2.11, O 2.16, O 2.23, O 2.23, O 2.50, O 2.54", "guest_moves_Å": 2.2, "film's_largest_move_Å": 0.5}], "film's_bonds_changed_at_the_end": "none", "lasting_change_in_the_film_eV": 0.0}}, "cell 2": {"search": "8 paths that a learned potential proposed, 567 pulls and 36 bands met 138 sites and 32 converged saddles, in 18,575 force calls, of which the last 4,739 gained little or nothing. It had gone on from a lower site that was found after it first ended.", "barrier_eV": {"r²SCAN": 3.67, "r²SCAN+rVV10": 3.68, "PBEsol": 3.28, "HSE06": 3.65, "DD-PBE0": 3.65}, "r²SCAN": {"lowest_site": {"film's_bonds_changed": {"broken": {"Ta–O": 7}, "made": {"Ta–O": 9}}, "neighbours_Å": "O 2.23, O 2.27, O 2.31, O 2.35, O 2.36, O 2.37, O 2.39", "guest's_Bader_charge_e": 2.34, "cell's_moment_μB": 0, "film's_strain_energy_eV": 3.25, "atoms_within_3.6_Å_of_the_guest_xyz": "O 0.30 -2.15 0.51; O 2.09 0.66 -0.59; O -1.87 0.66 -1.18; O 0.15 2.13 -0.97; O -1.11 1.25 1.67; O -1.90 -1.14 0.85; O 1.22 0.05 2.05; O 1.08 -1.43 -2.67; O 1.36 2.54 1.44; Ta 0.28 1.72 2.90; Ta 2.05 2.65 -0.83; Ta -1.66 2.72 -1.36; Ta -2.73 0.02 2.18; Ta -1.72 -3.08 0.66"}, "highest_top": {"distance_from_the_lowest_site_Å": 10.7, "film's_bonds_changed_since_then": {"broken": {"Ta–O": 10}, "made": {"Ta–O": 10}}, "neighbours_Å": "O 2.14, O 2.15, O 2.21, O 2.22, O 2.42, O 2.53, O 2.93, O 2.97", "guest's_Bader_charge_e": 2.25, "cell's_moment_μB": 0, "film's_strain_energy_eV": 5.19, "atoms_within_3.6_Å_of_the_guest_xyz": "O 2.14 0.06 0.07; O -0.31 1.63 -1.36; O -1.71 0.14 1.39; O 0.59 -2.11 0.35; O 0.62 -0.27 2.32; O -2.14 -0.23 -1.33; O 0.11 -1.71 -2.38; O -1.84 -2.32 0.30; Ta -2.27 1.78 -1.21; Ta -0.38 -2.93 -1.10; Ta 1.86 -1.78 1.86; Ta -0.85 0.85 3.04; O -0.19 2.40 2.29; O -1.87 2.77 0.38; Ta 3.27 1.35 -0.65"}, "hops": [{"top_eV": 1.37, "neighbours_at_the_top_Å": "O 2.26, O 2.26, O 2.28, O 2.29, O 2.31, O 2.52, O 2.58, O 3.13", "next_site_eV": 0.61, "neighbours_there_Å": "O 2.23, O 2.31, O 2.31, O 2.36, O 2.38, O 2.54, O 2.54, O 2.99", "guest_moves_Å": 0.2, "film's_largest_move_Å": 1.9, "lesser_sites_passed": 1}, {"top_eV": 1.98, "top_is": "the highest point of a pull or a band, as no saddle converged", "neighbours_at_the_top_Å": "O 2.11, O 2.32, O 2.34, O 2.43, O 2.48, O 2.56, O 3.05", "next_site_eV": 0.61, "neighbours_there_Å": "O 2.27, O 2.31, O 2.32, O 2.32, O 2.40, O 2.50, O 2.59, O 3.06", "guest_moves_Å": 0.1, "film's_largest_move_Å": 0.7}, {"top_eV": 3.42, "neighbours_at_the_top_Å": "O 2.12, O 2.19, O 2.21, O 2.48, O 2.75, O 2.81, O 2.86", "next_site_eV": 2.86, "neighbours_there_Å": "O 2.17, O 2.17, O 2.19, O 2.24, O 2.35", "guest_moves_Å": 3.7, "film's_largest_move_Å": 1.7, "lesser_sites_passed": 1}, {"top_eV": 3.34, "neighbours_at_the_top_Å": "O 2.16, O 2.20, O 2.29, O 2.38, O 2.52, O 2.95, O 3.02", "next_site_eV": 1.25, "neighbours_there_Å": "O 2.18, O 2.29, O 2.32, O 2.36, O 2.42, O 2.49", "guest_moves_Å": 2.4, "film's_largest_move_Å": 1.3, "lesser_sites_passed": 1}, {"top_eV": 2.95, "neighbours_at_the_top_Å": "O 2.14, O 2.17, O 2.18, O 2.18, O 2.45, O 2.79, O 2.85", "next_site_eV": 2.4, "neighbours_there_Å": "O 2.15, O 2.23, O 2.25, O 2.25, O 2.26, O 2.38, O 2.84, O 3.01", "guest_moves_Å": 3.6, "film's_largest_move_Å": 0.8, "lesser_sites_passed": 1}, {"top_eV": 3.67, "neighbours_at_the_top_Å": "O 2.14, O 2.15, O 2.21, O 2.22, O 2.42, O 2.53, O 2.93, O 2.97", "next_site_eV": 3.21, "neighbours_there_Å": "O 2.16, O 2.17, O 2.19, O 2.24, O 2.33, O 2.41, O 2.88", "guest_moves_Å": 2.5, "film's_largest_move_Å": 1.1, "lesser_sites_passed": 2}], "film's_bonds_changed_at_the_end": {"broken": {"Ta–O": 12}, "made": {"Ta–O": 14}}, "lasting_change_in_the_film_eV": -1.02}}, "cell 3": {"search": "7 paths that a learned potential proposed, 215 pulls and 8 bands met 89 sites and 26 converged saddles, in 9,291 force calls, of which the last 3,704 gained little or nothing.", "barrier_eV": {"r²SCAN": 2.49, "r²SCAN+rVV10": 2.5, "PBEsol": 2.36, "HSE06": 2.58, "DD-PBE0": 2.56}, "r²SCAN": {"lowest_site": {"film's_bonds_changed": "none", "neighbours_Å": "O 2.13, O 2.17, O 2.28, O 2.31, O 2.37, O 2.40, O 2.63, O 2.86", "guest's_Bader_charge_e": 2.27, "cell's_moment_μB": 0, "film's_strain_energy_eV": 3.23, "atoms_within_3.6_Å_of_the_guest_xyz": "O -0.79 -1.55 -1.24; O -0.62 1.35 1.58; O 2.23 -0.45 0.05; O -1.16 1.14 -1.64; O -2.07 -0.80 0.84; O 1.33 1.81 -0.84; O -0.03 -1.25 2.31; O 1.08 -0.29 -2.63; Ta -1.79 0.09 2.55; O 2.09 1.27 1.97; Ta 2.80 1.63 0.24; Ta 0.39 1.76 -2.75; Ta 0.29 -2.12 -2.69; Ta -2.67 -2.12 -0.47; Ta 2.84 -2.18 0.28"}, "highest_top": {"distance_from_the_lowest_site_Å": 8.8, "film's_bonds_changed_since_then": "none", "neighbours_Å": "O 2.13, O 2.22, O 2.25, O 2.45, O 2.48, O 2.52, O 2.69, O 2.96", "guest's_Bader_charge_e": 2.25, "cell's_moment_μB": 0, "film's_strain_energy_eV": 4.33, "atoms_within_3.6_Å_of_the_guest_xyz": "O 1.90 -0.35 0.89; O -2.13 -0.62 0.10; O -1.00 1.37 -1.47; O -0.11 -2.42 0.39; O 1.76 1.41 -1.03; O 0.40 -0.46 -2.44; O -0.55 -1.21 2.34; O -0.32 2.62 1.35; Ta 0.67 1.65 -2.52; Ta -2.85 0.71 -0.94; Ta 1.36 -2.16 1.75; Ta -1.95 -2.51 1.31; Ta 3.26 1.01 0.45; O -2.94 1.98 0.55"}, "hops": [{"top_eV": 1.47, "neighbours_at_the_top_Å": "O 2.11, O 2.11, O 2.24, O 2.40, O 2.42, O 2.43, O 2.76", "next_site_eV": 0.4, "neighbours_there_Å": "O 2.14, O 2.18, O 2.21, O 2.30, O 2.37, O 2.49, O 2.71", "guest_moves_Å": 2.4, "film's_largest_move_Å": 1.2, "lesser_sites_passed": 1}, {"top_eV": 1.43, "top_is": "the highest point of a pull or a band, as no saddle converged", "neighbours_at_the_top_Å": "O 2.10, O 2.14, O 2.19, O 2.23, O 2.25, O 2.69", "next_site_eV": 0.44, "neighbours_there_Å": "O 2.15, O 2.18, O 2.21, O 2.31, O 2.35, O 2.50, O 2.72", "guest_moves_Å": 0.0, "film's_largest_move_Å": 0.5}, {"top_eV": 2.46, "neighbours_at_the_top_Å": "O 2.11, O 2.17, O 2.18, O 2.31, O 2.36, O 2.50", "next_site_eV": 0.56, "neighbours_there_Å": "O 2.24, O 2.30, O 2.34, O 2.37, O 2.38, O 2.40, O 2.44", "guest_moves_Å": 3.7, "film's_largest_move_Å": 1.3, "lesser_sites_passed": 1}, {"top_eV": 2.41, "neighbours_at_the_top_Å": "O 2.18, O 2.20, O 2.20, O 2.21, O 2.24, O 2.87", "next_site_eV": 1.74, "neighbours_there_Å": "O 2.19, O 2.19, O 2.23, O 2.23, O 2.29, O 2.40, O 3.10", "guest_moves_Å": 3.0, "film's_largest_move_Å": 1.5, "lesser_sites_passed": 3}, {"top_eV": 2.39, "neighbours_at_the_top_Å": "O 2.18, O 2.22, O 2.28, O 2.30, O 2.30, O 2.47, O 2.80", "next_site_eV": 2.17, "neighbours_there_Å": "O 2.17, O 2.23, O 2.26, O 2.27, O 2.48, O 2.56, O 2.84", "guest_moves_Å": 0.4, "film's_largest_move_Å": 1.6}, {"top_eV": 2.49, "neighbours_at_the_top_Å": "O 2.13, O 2.22, O 2.25, O 2.45, O 2.48, O 2.52, O 2.69, O 2.96", "next_site_eV": 0.85, "neighbours_there_Å": "O 2.21, O 2.29, O 2.34, O 2.37, O 2.39, O 2.40, O 2.43, O 2.56", "guest_moves_Å": 2.9, "film's_largest_move_Å": 0.6, "lesser_sites_passed": 1}], "film's_bonds_changed_at_the_end": "none", "lasting_change_in_the_film_eV": 0.0}}}, "run_times": ["further relaxations at one charge, in r²SCAN at the searches' cutoff, in our DFT code, 3 runs (106 atoms): 1,292 to 3,347 s each on 8 vCPUs (AMD EPYC, Intel Xeon).", "a stretch of the search for hops, in r²SCAN at the searches' cutoff, in our DFT code, 8 runs (106 atoms): 1,635 to 7,984 s each on 16 vCPUs (AMD EPYC, Intel Xeon).", "searches for saddles and their ends with a learned potential, and not DFT, 8 runs (106 atoms): 605 to 843 s each on one shared H100.", "saddles from proposed paths, in r²SCAN at the searches' cutoff, in our DFT code, 3 runs (106 atoms): 1,242 to 2,878 s each on 8 vCPUs (AMD EPYC, Intel Xeon).", "single points in r²SCAN, with the search for lower states, in our DFT code, 11 runs (105 to 106 atoms): 119 to 1,822 s each on 8 vCPUs (AMD EPYC, AMD EPYC 9755, Intel Xeon).", "single points in r²SCAN, then r²SCAN+rVV10, then PBEsol, with the search for lower states, in our DFT code, 7 runs (106 atoms): 156 to 811 s each on 8 vCPUs (AMD EPYC 9755, Intel Xeon).", "single points in HSE06, then DD-PBE0, with the search for lower states, in our DFT code, 7 runs (106 atoms): 18 to 35 s each on one H100.", "relaxations of the film with the guest taken out, in r²SCAN at the searches' cutoff, in our DFT code, 4 runs (105 atoms): 271 to 386 s each on 4 vCPUs (AMD EPYC 9755, Intel Xeon).", "bands that could complete a lower chain, in r²SCAN at the searches' cutoff, in our DFT code, 3 runs (106 atoms): 15 to 50 s each on one H100.", "a stretch of the search for hops, in r²SCAN at the searches' cutoff, in our DFT code, 2 runs (106 atoms): 338 to 483 s each on one H100.", "saddles from proposed paths, in r²SCAN at the searches' cutoff, in our DFT code (106 atoms): 75 s on one H100."]}